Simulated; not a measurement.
{"formula": "Se2O2F2", "space_group": "C2", "property": "Bader charges", "method": {"name": "r²SCAN+rVV10, with Bader's analysis of the density", "program": "our DFT code", "known_error": "In our tests on over 100 crystals, our DFT code's and VASP's mean charges of an element differed by 0.01 e in the median, and by about 0.3 e at most, in perchlorates, where our DFT code's match a calculation with all the electrons."}, "notes": ["A Bader charge is not an oxidation state: in a salt it's usually smaller, and in an alloy it also counts how the atoms share the space.", "Our own script averages the atoms' charges, and gives any maximum of the density on a bond between two like atoms of a non-metal or metalloid to those atoms.", "The remaining notes are on the crystal's structure and ground state.", "The gap in r²SCAN+rVV10 is typically 20 to 30% too narrow, by our tests."], "values": {"mean_charges_e": {"Se": 1.66, "O": -1.02, "F": -0.64}, "mean_basin_volumes_Å3": {"Se": 17.1, "O": 14.5, "F": 15.2}}, "structure": {"cell": {"a": 7.662, "b": 4.371, "c": 6.544, "beta": 121.02}, "sites": [["Se", "4c", 0.1921, 0, 0.1719], ["O", "4c", 0.2331, 0.3478, 0.1058], ["F", "4c", 0.1096, 0.1377, 0.3673]], "relaxed_in": "r²SCAN+rVV10", "starting_structure": "a calculated one from the Alexandria database"}, "ground_state": {"method": "r²SCAN+rVV10", "program": "our DFT code", "energy_above_hull_meV_per_atom": 122, "magnetic_order": "none"}, "run_times": {"this_property": ["Our DFT code, r²SCAN+rVV10 single point with Bader charges (6 atoms, 450 k-points): 31 s on 4 vCPUs (AMD EPYC)."]}}